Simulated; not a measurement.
{"series": "Si on P in InP", "what_changes": "the dopant's concentration, and with it the shape of its ordered array", "about": "These values are gathered from the members' own records, and the series may have further members that aren't given here. A pair of members is compared in the methods that have both. The methods disagree on it if two put it in opposite orders, each by more than any stated margin, and it's otherwise too close to tell if one is within that margin. Signs are counted likewise. A percentage is null where the mean size is within the margin. Agreement between methods doesn't show that they're right.", "quantities": [{"quantity": "free electrons for each dopant, with holes negative", "methods_and_checks": ["Plane-wave PAW calculations in VASP 6.6.1 (our patched build) of ordered supercells with the undoped lattice, on r²SCAN's structures (with rVV10 in a layered host), with no spin–orbit coupling. Our own script unfolds their bands onto the host's."], "members": [{"member": "1.56% of the P sites (3.1×10²⁰ cm⁻³)", "note": "In LAK it mixes so much with the band that its mass is rough.", "r²SCAN": -1.0, "TASK": -1.0, "LAK": -1.0}, {"member": "3.12% of the P sites (6.1×10²⁰ cm⁻³)", "HSE06": -1.0, "r²SCAN": -1.0, "TASK": -1.0, "LAK": -1.0}, {"member": "3.7% of the P sites (7.3×10²⁰ cm⁻³)", "HSE06": -1.0, "r²SCAN": -1.0, "TASK": -1.0, "LAK": -1.0}, {"member": "6.25% of the P sites (1.2×10²¹ cm⁻³)", "note": "In HSE06, r²SCAN, TASK and LAK it mixes so much with the band that its mass is rough.", "HSE06": -1.0, "r²SCAN": -1.0, "TASK": -1.0, "LAK": -1.0}], "agreement": {"margin": 0.15, "all methods": {"on_each_member's_sign": {"agree": 4, "disagree": 0}, "on_each_pair's_order": {"agree": 0, "disagree": 0, "too_close_to_tell": 6}}, "TASK against r²SCAN": {"on_each_member's_sign": {"agree": 4, "disagree": 0}, "on_each_pair's_order": {"agree": 0, "disagree": 0, "too_close_to_tell": 6}, "mean_difference": 0.0, "mean_absolute_difference_as_percent_of_the_mean_size": 0.0, "mean_absolute_difference_in_changes_between_members_as_percent_of_their_mean_size": null}, "LAK against r²SCAN": {"on_each_member's_sign": {"agree": 4, "disagree": 0}, "on_each_pair's_order": {"agree": 0, "disagree": 0, "too_close_to_tell": 6}, "mean_difference": 0.0, "mean_absolute_difference_as_percent_of_the_mean_size": 0.0, "mean_absolute_difference_in_changes_between_members_as_percent_of_their_mean_size": null}, "HSE06 against r²SCAN": {"on_each_member's_sign": {"agree": 3, "disagree": 0}, "on_each_pair's_order": {"agree": 0, "disagree": 0, "too_close_to_tell": 3}, "mean_difference": 0.0, "mean_absolute_difference_as_percent_of_the_mean_size": 0.0, "mean_absolute_difference_in_changes_between_members_as_percent_of_their_mean_size": null}}}, {"quantity": "the change in the gap between the host's band edges, at the undoped lattice, in eV", "methods_and_checks": ["Plane-wave PAW calculations in VASP 6.6.1 (our patched build) of ordered supercells with the undoped lattice, on r²SCAN's structures (with rVV10 in a layered host), with no spin–orbit coupling. Our own script unfolds their bands onto the host's. None of these functionals has the carriers' dynamical screening, which narrows a real doped crystal's gap, and only the hybrid has part of their exchange. The gap's narrowing by carriers missed our check: for Si in β-Ga₂O₃ and Zn in GaAs, HSE06 gave only about 12% of that inferred from measurements, and the meta-GGAs about 5%. For 11 isovalent dopants in tetrahedral hosts and In₂O₃, HSE06's change of gap, with the lattice free, always had the measured sign, and a median error of 0.02 eV, or 18% (15 to 34% in the meta-GGAs). It missed our check on the differences between one host's dopants. The array's shape matters. For 147 dopants in two shapes of cell, scaled to one concentration, r²SCAN's change of gap differed by a median of 0.012 eV (28% of it), and for one in ten by over 0.04 eV, or more than its own size. The edges are the host's own, at Γ and at Γ, and each is the mean of any states that the dopant splits, at one k-point of the cell. Its own states, a split-off one or another valley may lie further into the gap."], "members": [{"member": "1.56% of the P sites (3.1×10²⁰ cm⁻³)", "note": "In LAK it mixes so much with the band that its mass is rough.", "r²SCAN": -0.063, "TASK": -0.075, "LAK": -0.076}, {"member": "3.12% of the P sites (6.1×10²⁰ cm⁻³)", "HSE06": -0.084, "r²SCAN": -0.058, "TASK": -0.074, "LAK": -0.073}, {"member": "3.7% of the P sites (7.3×10²⁰ cm⁻³)", "HSE06": -0.153, "r²SCAN": -0.11, "TASK": -0.132, "LAK": -0.128}, {"member": "6.25% of the P sites (1.2×10²¹ cm⁻³)", "note": "In HSE06, r²SCAN, TASK and LAK it mixes so much with the band that its mass is rough.", "HSE06": -0.091, "r²SCAN": -0.063, "TASK": -0.082, "LAK": -0.082}], "agreement": {"margin": 0.01, "all methods": {"on_each_member's_sign": {"agree": 4, "disagree": 0}, "on_each_pair's_order": {"agree": 3, "disagree": 0, "too_close_to_tell": 3}}, "TASK against r²SCAN": {"on_each_member's_sign": {"agree": 4, "disagree": 0}, "on_each_pair's_order": {"agree": 3, "disagree": 0, "too_close_to_tell": 3}, "mean_difference": -0.0173, "mean_absolute_difference_as_percent_of_the_mean_size": 23.5, "mean_absolute_difference_in_changes_between_members_as_percent_of_their_mean_size": 21.2}, "LAK against r²SCAN": {"on_each_member's_sign": {"agree": 4, "disagree": 0}, "on_each_pair's_order": {"agree": 3, "disagree": 0, "too_close_to_tell": 3}, "mean_difference": -0.0163, "mean_absolute_difference_as_percent_of_the_mean_size": 22.1, "mean_absolute_difference_in_changes_between_members_as_percent_of_their_mean_size": 13.5}, "HSE06 against r²SCAN": {"on_each_member's_sign": {"agree": 3, "disagree": 0}, "on_each_pair's_order": {"agree": 2, "disagree": 0, "too_close_to_tell": 1}, "mean_difference": -0.0323, "mean_absolute_difference_as_percent_of_the_mean_size": 42.0, "mean_absolute_difference_in_changes_between_members_as_percent_of_their_mean_size": 32.7}}}, {"quantity": "the change in the gap once the lattice is free, in eV", "methods_and_checks": ["Plane-wave PAW calculations in VASP 6.6.1 (our patched build) of ordered supercells with the undoped lattice, on r²SCAN's structures (with rVV10 in a layered host), with no spin–orbit coupling. Our own script unfolds their bands onto the host's. None of these functionals has the carriers' dynamical screening, which narrows a real doped crystal's gap, and only the hybrid has part of their exchange. The gap's narrowing by carriers missed our check: for Si in β-Ga₂O₃ and Zn in GaAs, HSE06 gave only about 12% of that inferred from measurements, and the meta-GGAs about 5%. For 11 isovalent dopants in tetrahedral hosts and In₂O₃, HSE06's change of gap, with the lattice free, always had the measured sign, and a median error of 0.02 eV, or 18% (15 to 34% in the meta-GGAs). It missed our check on the differences between one host's dopants. The array's shape matters. For 147 dopants in two shapes of cell, scaled to one concentration, r²SCAN's change of gap differed by a median of 0.012 eV (28% of it), and for one in ten by over 0.04 eV, or more than its own size. The edges are the host's own, at Γ and at Γ, and each is the mean of any states that the dopant splits, at one k-point of the cell. Its own states, a split-off one or another valley may lie further into the gap. To that is added the undoped host's change of gap, in r²SCAN, under the strain that would free the doped cell."], "members": [{"member": "1.56% of the P sites (3.1×10²⁰ cm⁻³)", "note": "In LAK it mixes so much with the band that its mass is rough.", "r²SCAN": -0.07, "TASK": -0.082, "LAK": -0.083}, {"member": "3.12% of the P sites (6.1×10²⁰ cm⁻³)", "HSE06": -0.097, "r²SCAN": -0.072, "TASK": -0.087, "LAK": -0.086}, {"member": "3.7% of the P sites (7.3×10²⁰ cm⁻³)", "HSE06": -0.17, "r²SCAN": -0.127, "TASK": -0.148, "LAK": -0.144}, {"member": "6.25% of the P sites (1.2×10²¹ cm⁻³)", "note": "In HSE06, r²SCAN, TASK and LAK it mixes so much with the band that its mass is rough.", "HSE06": -0.117, "r²SCAN": -0.089, "TASK": -0.108, "LAK": -0.108}], "agreement": {"margin": 0.01, "all methods": {"on_each_member's_sign": {"agree": 4, "disagree": 0}, "on_each_pair's_order": {"agree": 5, "disagree": 0, "too_close_to_tell": 1}}, "TASK against r²SCAN": {"on_each_member's_sign": {"agree": 4, "disagree": 0}, "on_each_pair's_order": {"agree": 5, "disagree": 0, "too_close_to_tell": 1}, "mean_difference": -0.0167, "mean_absolute_difference_as_percent_of_the_mean_size": 18.7, "mean_absolute_difference_in_changes_between_members_as_percent_of_their_mean_size": 16.5}, "LAK against r²SCAN": {"on_each_member's_sign": {"agree": 4, "disagree": 0}, "on_each_pair's_order": {"agree": 5, "disagree": 0, "too_close_to_tell": 1}, "mean_difference": -0.0157, "mean_absolute_difference_as_percent_of_the_mean_size": 17.6, "mean_absolute_difference_in_changes_between_members_as_percent_of_their_mean_size": 11.2}, "HSE06 against r²SCAN": {"on_each_member's_sign": {"agree": 3, "disagree": 0}, "on_each_pair's_order": {"agree": 3, "disagree": 0}, "mean_difference": -0.032, "mean_absolute_difference_as_percent_of_the_mean_size": 33.3, "mean_absolute_difference_in_changes_between_members_as_percent_of_their_mean_size": 32.7}}}, {"quantity": "the Fermi level's depth into the valence band, in eV", "methods_and_checks": ["Plane-wave PAW calculations in VASP 6.6.1 (our patched build) of ordered supercells with the undoped lattice, on r²SCAN's structures (with rVV10 in a layered host), with no spin–orbit coupling. Our own script unfolds their bands onto the host's. The rise of the absorption edge, or of the Fermi level over the valence edge, missed our check: for 10 donors in oxides and GaN, HSE06's was always above the measured one, by a median of 0.24 eV, or 82%, and the meta-GGAs' by 0.23 to 0.29 eV. It had the right order in 39 of the 41 pairs of one lab's samples that differ by over 0.05 eV. Between two shapes of cell, for 120 donors and acceptors in r²SCAN, the dopant's effect on the Fermi level differed by a median of 0.006 eV (2% of its depth), and for one in ten by over 0.04 eV (9%). Its effect on the mass differed by under 4% of the mass for nine in ten."], "members": [{"member": "1.56% of the P sites (3.1×10²⁰ cm⁻³)", "note": "In LAK it mixes so much with the band that its mass is rough.", "r²SCAN": 0.103, "TASK": 0.105, "LAK": 0.093}, {"member": "3.12% of the P sites (6.1×10²⁰ cm⁻³)", "HSE06": 0.163, "r²SCAN": 0.155, "TASK": 0.16, "LAK": 0.141}, {"member": "3.7% of the P sites (7.3×10²⁰ cm⁻³)", "HSE06": 0.204, "r²SCAN": 0.191, "TASK": 0.198, "LAK": 0.178}, {"member": "6.25% of the P sites (1.2×10²¹ cm⁻³)", "note": "In HSE06, r²SCAN, TASK and LAK it mixes so much with the band that its mass is rough.", "HSE06": 0.238, "r²SCAN": 0.227, "TASK": 0.234, "LAK": 0.206}], "agreement": {"margin": 0.03, "all methods": {"on_each_member's_sign": {"agree": 4, "disagree": 0}, "on_each_pair's_order": {"agree": 5, "disagree": 0, "too_close_to_tell": 1}}, "TASK against r²SCAN": {"on_each_member's_sign": {"agree": 4, "disagree": 0}, "on_each_pair's_order": {"agree": 6, "disagree": 0}, "mean_difference": 0.00525, "mean_absolute_difference_as_percent_of_the_mean_size": 3.1, "mean_absolute_difference_in_changes_between_members_as_percent_of_their_mean_size": 4.2}, "LAK against r²SCAN": {"on_each_member's_sign": {"agree": 4, "disagree": 0}, "on_each_pair's_order": {"agree": 5, "disagree": 0, "too_close_to_tell": 1}, "mean_difference": -0.0145, "mean_absolute_difference_as_percent_of_the_mean_size": 8.6, "mean_absolute_difference_in_changes_between_members_as_percent_of_their_mean_size": 8.3}, "HSE06 against r²SCAN": {"on_each_member's_sign": {"agree": 3, "disagree": 0}, "on_each_pair's_order": {"agree": 3, "disagree": 0}, "mean_difference": 0.0107, "mean_absolute_difference_as_percent_of_the_mean_size": 5.6, "mean_absolute_difference_in_changes_between_members_as_percent_of_their_mean_size": 6.9}}}, {"quantity": "the holes' optical mass, in free electron masses", "methods_and_checks": ["Plane-wave PAW calculations in VASP 6.6.1 (our patched build) of ordered supercells with the undoped lattice, on r²SCAN's structures (with rVV10 in a layered host), with no spin–orbit coupling. Our own script unfolds their bands onto the host's. The masses missed our check against measured plasma energies: for 10 pairs of host and dopant, HSE06's median error was 32%, and the meta-GGAs' 19 to 34%. In HSE06, Mo in In₂O₃ got no mass, and counts as a miss. P in Ge was within 1%, Sn in In₂O₃ about 10% too light, C in GaAs 45% too heavy, and Nb in SrTiO₃ 65% too light. Two labs' masses for Al in ZnO themselves differ by a factor of 1.8. Between two shapes of cell, for 120 donors and acceptors in r²SCAN, the dopant's effect on the Fermi level differed by a median of 0.006 eV (2% of its depth), and for one in ten by over 0.04 eV (9%). Its effect on the mass differed by under 4% of the mass for nine in ten."], "members": [{"member": "1.56% of the P sites (3.1×10²⁰ cm⁻³)", "note": "In LAK it mixes so much with the band that its mass is rough.", "r²SCAN": 0.537, "TASK": 0.534, "LAK": 0.605}, {"member": "3.12% of the P sites (6.1×10²⁰ cm⁻³)", "HSE06": 0.485, "r²SCAN": 0.503, "TASK": 0.491, "LAK": 0.547}, {"member": "3.7% of the P sites (7.3×10²⁰ cm⁻³)", "HSE06": 0.495, "r²SCAN": 0.516, "TASK": 0.502, "LAK": 0.561}, {"member": "6.25% of the P sites (1.2×10²¹ cm⁻³)", "note": "In HSE06, r²SCAN, TASK and LAK it mixes so much with the band that its mass is rough.", "HSE06": 0.494, "r²SCAN": 0.517, "TASK": 0.498, "LAK": 0.554}], "agreement": {"margin": 0.04, "all methods": {"on_each_member's_sign": {"agree": 4, "disagree": 0}, "on_each_pair's_order": {"agree": 0, "disagree": 0, "too_close_to_tell": 6}}, "TASK against r²SCAN": {"on_each_member's_sign": {"agree": 4, "disagree": 0}, "on_each_pair's_order": {"agree": 0, "disagree": 0, "too_close_to_tell": 6}, "mean_difference": -0.012, "mean_absolute_difference_as_percent_of_the_mean_size": 2.3, "mean_absolute_difference_in_changes_between_members_as_percent_of_their_mean_size": null}, "LAK against r²SCAN": {"on_each_member's_sign": {"agree": 4, "disagree": 0}, "on_each_pair's_order": {"agree": 0, "disagree": 0, "too_close_to_tell": 6}, "mean_difference": 0.0485, "mean_absolute_difference_as_percent_of_the_mean_size": 9.4, "mean_absolute_difference_in_changes_between_members_as_percent_of_their_mean_size": null}, "HSE06 against r²SCAN": {"on_each_member's_sign": {"agree": 3, "disagree": 0}, "on_each_pair's_order": {"agree": 0, "disagree": 0, "too_close_to_tell": 3}, "mean_difference": -0.0207, "mean_absolute_difference_as_percent_of_the_mean_size": 4.0, "mean_absolute_difference_in_changes_between_members_as_percent_of_their_mean_size": null}}}, {"quantity": "the holes' optical mass over that of the undoped host's rigid bands with as many, less one, in %", "methods_and_checks": ["Plane-wave PAW calculations in VASP 6.6.1 (our patched build) of ordered supercells with the undoped lattice, on r²SCAN's structures (with rVV10 in a layered host), with no spin–orbit coupling. Our own script unfolds their bands onto the host's. Between two shapes of cell, for 120 donors and acceptors in r²SCAN, the dopant's effect on the Fermi level differed by a median of 0.006 eV (2% of its depth), and for one in ten by over 0.04 eV (9%). Its effect on the mass differed by under 4% of the mass for nine in ten."], "members": [{"member": "1.56% of the P sites (3.1×10²⁰ cm⁻³)", "note": "In LAK it mixes so much with the band that its mass is rough.", "r²SCAN": 11.0, "TASK": 12.0, "LAK": 15.0}, {"member": "3.12% of the P sites (6.1×10²⁰ cm⁻³)", "HSE06": 0.0, "r²SCAN": 0.0, "TASK": 0.0, "LAK": 1.0}, {"member": "3.7% of the P sites (7.3×10²⁰ cm⁻³)", "HSE06": 1.0, "r²SCAN": 2.0, "TASK": 2.0, "LAK": 3.0}, {"member": "6.25% of the P sites (1.2×10²¹ cm⁻³)", "note": "In HSE06, r²SCAN, TASK and LAK it mixes so much with the band that its mass is rough.", "HSE06": -4.0, "r²SCAN": -3.0, "TASK": -3.0, "LAK": -3.0}], "agreement": {"margin": 8.0, "all methods": {"on_each_member's_sign": {"agree": 1, "disagree": 0, "too_close_to_tell": 3}, "on_each_pair's_order": {"agree": 3, "disagree": 0, "too_close_to_tell": 3}}, "TASK against r²SCAN": {"on_each_member's_sign": {"agree": 1, "disagree": 0, "too_close_to_tell": 3}, "on_each_pair's_order": {"agree": 3, "disagree": 0, "too_close_to_tell": 3}, "mean_difference": 0.25, "mean_absolute_difference_as_percent_of_the_mean_size": null, "mean_absolute_difference_in_changes_between_members_as_percent_of_their_mean_size": null}, "LAK against r²SCAN": {"on_each_member's_sign": {"agree": 1, "disagree": 0, "too_close_to_tell": 3}, "on_each_pair's_order": {"agree": 3, "disagree": 0, "too_close_to_tell": 3}, "mean_difference": 1.5, "mean_absolute_difference_as_percent_of_the_mean_size": null, "mean_absolute_difference_in_changes_between_members_as_percent_of_their_mean_size": null}, "HSE06 against r²SCAN": {"on_each_member's_sign": {"agree": 0, "disagree": 0, "too_close_to_tell": 3}, "on_each_pair's_order": {"agree": 0, "disagree": 0, "too_close_to_tell": 3}, "mean_difference": -0.667, "mean_absolute_difference_as_percent_of_the_mean_size": null, "mean_absolute_difference_in_changes_between_members_as_percent_of_their_mean_size": null}}}, {"quantity": "the rise of the vertical absorption edge with holes, at the undoped lattice, in eV", "methods_and_checks": ["Plane-wave PAW calculations in VASP 6.6.1 (our patched build) of ordered supercells with the undoped lattice, on r²SCAN's structures (with rVV10 in a layered host), with no spin–orbit coupling. Our own script unfolds their bands onto the host's. None of these functionals has the carriers' dynamical screening, which narrows a real doped crystal's gap, and only the hybrid has part of their exchange. The rise of the absorption edge, or of the Fermi level over the valence edge, missed our check: for 10 donors in oxides and GaN, HSE06's was always above the measured one, by a median of 0.24 eV, or 82%, and the meta-GGAs' by 0.23 to 0.29 eV. It had the right order in 39 of the 41 pairs of one lab's samples that differ by over 0.05 eV."], "members": [{"member": "1.56% of the P sites (3.1×10²⁰ cm⁻³)", "note": "In LAK it mixes so much with the band that its mass is rough.", "r²SCAN": 0.131, "TASK": 0.115, "LAK": 0.098}, {"member": "3.12% of the P sites (6.1×10²⁰ cm⁻³)", "HSE06": 0.224, "r²SCAN": 0.238, "TASK": 0.218, "LAK": 0.196}, {"member": "3.7% of the P sites (7.3×10²⁰ cm⁻³)", "HSE06": 0.212, "r²SCAN": 0.238, "TASK": 0.212, "LAK": 0.189}, {"member": "6.25% of the P sites (1.2×10²¹ cm⁻³)", "note": "In HSE06, r²SCAN, TASK and LAK it mixes so much with the band that its mass is rough.", "HSE06": 0.368, "r²SCAN": 0.381, "TASK": 0.354, "LAK": 0.319}], "agreement": {"margin": 0.03, "all methods": {"on_each_member's_sign": {"agree": 4, "disagree": 0}, "on_each_pair's_order": {"agree": 5, "disagree": 0, "too_close_to_tell": 1}}, "TASK against r²SCAN": {"on_each_member's_sign": {"agree": 4, "disagree": 0}, "on_each_pair's_order": {"agree": 5, "disagree": 0, "too_close_to_tell": 1}, "mean_difference": -0.0223, "mean_absolute_difference_as_percent_of_the_mean_size": 9.0, "mean_absolute_difference_in_changes_between_members_as_percent_of_their_mean_size": 5.2}, "LAK against r²SCAN": {"on_each_member's_sign": {"agree": 4, "disagree": 0}, "on_each_pair's_order": {"agree": 5, "disagree": 0, "too_close_to_tell": 1}, "mean_difference": -0.0465, "mean_absolute_difference_as_percent_of_the_mean_size": 18.8, "mean_absolute_difference_in_changes_between_members_as_percent_of_their_mean_size": 12.5}, "HSE06 against r²SCAN": {"on_each_member's_sign": {"agree": 3, "disagree": 0}, "on_each_pair's_order": {"agree": 2, "disagree": 0, "too_close_to_tell": 1}, "mean_difference": -0.0177, "mean_absolute_difference_as_percent_of_the_mean_size": 6.2, "mean_absolute_difference_in_changes_between_members_as_percent_of_their_mean_size": 9.1}}}, {"quantity": "the lattice's mean linear strain over the dopants' density, in Å³", "methods_and_checks": ["r²SCAN in VASP 6.6.1 (our patched build): the stress of an ordered supercell, relaxed at the undoped lattice, over the host's stiffness. Against measured lattices, for 17 dopants in Si, Ge, diamond, GaAs, GaSb and two oxides, the median error in the strain over the dopants' density was 0.25 Å³, or 9%, with every sign right, which passed our check. In those oxides, Nb's in SrTiO₃ was 1% too large, and Sn's in In₂O₃ 37% too small. It has no layered host."], "members": [{"member": "1.56% of the P sites (3.1×10²⁰ cm⁻³)", "note": "In LAK it mixes so much with the band that its mass is rough.", "r²SCAN": 1.32}, {"member": "3.12% of the P sites (6.1×10²⁰ cm⁻³)", "r²SCAN": 1.27}, {"member": "3.7% of the P sites (7.3×10²⁰ cm⁻³)", "r²SCAN": 1.28}, {"member": "6.25% of the P sites (1.2×10²¹ cm⁻³)", "note": "In HSE06, r²SCAN, TASK and LAK it mixes so much with the band that its mass is rough.", "r²SCAN": 1.2}]}]}